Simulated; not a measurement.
{"material": "amorphous TiO₂ on monolayer WS₂", "family": "amorphous insulators on monolayer channels", "design": {"channel": "WS2", "host": "Ti", "guest": null, "share": 0.1, "nitrogen": 0}, "what": "one periodic stack of amorphous TiO₂ and monolayer WS₂, with two interfaces", "formula": "Ti38W12H8O80S24", "method": "A stack is periodic, with one perfect trigonal prismatic sheet of 12 formula units between the two faces of a film of the insulator. The film was melted and quenched alone by the learned potential PET-MAD, with every mass set to 25 u, and four hydrogens on each face, which extra anions balance (two H₂O in an oxide). Restraints kept it within 21 Å, the anions apart, and each hydrogen on an anion near its face. That potential, with D3's dispersion, laid the sheet on the film and set the stack's height. Then r²SCAN+rVV10 relaxed its atoms for up to about eight steps at Γ, and r²SCAN at one other k-point lined up the sheet and the film's middle by the potentials at their atoms. The insulator's edges are medians over 6 cells of the glass alone, which PET-MAD quenched and r²SCAN relaxed. They are from PBE0 with 1/ε∞ of exact exchange, in one snapshot of PET-MAD's zero-point and 300 K vibrations. The sheet is cut from the 2H crystal, as r²SCAN+rVV10 relaxes that. Its edges are the free sheet's in HSE06, each moved as spin–orbit coupling moves r²SCAN's. The code is our DFT code, but for the crystal, the spin–orbit shifts and the glass's ε∞, which are VASP's.", "check_against_measurements": {"summary": "This method failed its check, against 20 barriers for holes by photoemission on MoS₂ and WS₂ of one or more layers. A change of insulator was 1.31 eV off (root mean square), where 0.5 was allowed and predicting no change gives 1.28. The values were 1.0 eV off, and the worst, one each of TiO₂ and ZnO, 2.5 eV. Three changes of channel on silica were 0.95 eV off, against 0.57. Six conduction edges by internal photoemission were from 0.4 eV too low to 1.4 eV too high. These figures are from before hydrogen was tethered to the anions in the melt. The channel's gap, which the barrier for electrons subtracts, is unchecked, as are the density, the permittivity and the bonds.", "properties": {}}, "caveats": ["The barriers rest on the dipoles of the film's faces, which the potential and the assumed amount of hydrogen set, and the standard errors leave that out. The potential feels no long-range field, and nothing keeps a film unpolarised. So a stack's barriers are for the film's middle, between faces whose own can differ by 2 eV. An insulator that is grown on a sheet may meet it quite differently, and its screening of the sheet's gap isn't included.", "A stack has a gap if r²SCAN gives it over 0.3 eV at its one k-point. The others are averaged in, and the mean is unsound if they are the majority.", "By our own rule, a cell is partly crystallised if its cations' strongest Bragg peak is over half a perfect crystal's. Glassy ones have 0.15 to 0.4 of it, and some lie between.", "The hybrid's gaps of these glasses can miss those of real films by about 2 eV either way. Silica's is 9.9 eV against a measured 8.9 (Afanas'ev and Stesmans, 2000).", "The quick quench leaves defects in some films, such as molecules of water, or silicon with under four anions."], "this_stack": {"electron_barrier_ev": -0.064, "hole_barrier_ev": 2.634, "r2scan_gap_at_one_k_point_ev": 1.423}, "mean_of_all_stacks": {"electron_barrier_ev": -0.002, "hole_barrier_ev": 2.573, "percent_with_a_gap": 100.0}, "partly_crystallised": false, "strongest_bragg_peak_of_the_cations": 0.336, "closest_pair_across_without_hydrogen": {"atoms": "S–O", "angstrom": 2.97}, "hydrogens_on_no_anion": 0, "oxygens_with_two_or_more_hydrogens": 1, "quench_ps": 13.8, "structure_from_learned_potential": {"lattice_angstrom": [[10.97, 0.0, 0.0], [-5.485, 9.5, 0.0], [0.0, 0.0, 23.426]], "sites_fractional": [["W", 0.1618, 0.6554, 0.0694], ["S", 0.8286, 0.3211, 0.0028], ["S", 0.8284, 0.3226, 0.1362], ["W", 0.3286, 0.9883, 0.069], ["S", 0.9952, 0.6551, 0.0025], ["S", 0.9948, 0.6551, 0.1356], ["W", 0.1617, 0.1551, 0.0696], ["S", 0.829, 0.8222, 0.0026], ["S", 0.8298, 0.8224, 0.1361], ["W", 0.3289, 0.4898, 0.0701], ["S", 0.9955, 0.1552, 0.0031], ["S", 0.9952, 0.1551, 0.1364], ["W", 0.4951, 0.8215, 0.0697], ["S", 0.1617, 0.4883, 0.0031], ["S", 0.1612, 0.4892, 0.1364], ["W", 0.4956, 0.3213, 0.0694], ["S", 0.1624, 0.9894, 0.0024], ["S", 0.1625, 0.9891, 0.1354], ["W", 0.6618, 0.6559, 0.0694], ["S", 0.328, 0.3229, 0.0041], ["S", 0.3292, 0.3218, 0.1364], ["W", 0.8287, 0.9883, 0.0695], ["S", 0.4951, 0.6552, 0.0029], ["S", 0.4959, 0.656, 0.1366], ["W", 0.6623, 0.1548, 0.0698], ["S", 0.3287, 0.8216, 0.0026], ["S", 0.3278, 0.8224, 0.136], ["W", 0.8289, 0.4884, 0.069], ["S", 0.4969, 0.1546, 0.0033], ["S", 0.4944, 0.1536, 0.1357], ["W", 0.9954, 0.8219, 0.0692], ["S", 0.6614, 0.4883, 0.0028], ["S", 0.6631, 0.4896, 0.1352], ["W", 0.9952, 0.3217, 0.0697], ["S", 0.6622, 0.9885, 0.003], ["S", 0.6622, 0.9886, 0.1364], ["O", 0.8035, 0.6478, 0.3925], ["O", 0.4162, 0.8162, 0.4434], ["O", 0.7352, 0.5353, 0.6485], ["O", 0.9646, 0.9279, 0.4332], ["O", 0.5552, 0.3028, 0.2454], ["Ti", 0.7368, 0.2378, 0.7647], ["Ti", 0.559, 0.3333, 0.8438], ["O", 0.4996, 0.526, 0.5618], ["Ti", 0.4551, 0.0754, 0.37], ["Ti", 0.0936, 0.0073, 0.7121], ["Ti", 0.8682, 0.9049, 0.6011], ["O", 0.7618, 0.5722, 0.2818], ["Ti", 0.1918, 0.2167, 0.5101], ["O", 0.7406, 0.4631, 0.8746], ["Ti", 0.946, 0.0154, 0.3595], ["O", 0.0146, 0.0042, 0.541], ["O", 0.1212, 0.0606, 0.3331], ["Ti", 0.1265, 0.3233, 0.7209], ["O", 0.105, 0.7356, 0.4719], ["O", 0.2685, 0.0246, 0.6609], ["O", 0.5395, 0.5199, 0.8337], ["O", 0.7317, 0.7271, 0.5861], ["O", 0.7492, 0.0776, 0.7594], ["O", 0.7319, 0.8701, 0.811], ["Ti", 0.9035, 0.0368, 0.4887], ["O", 0.3135, 0.9568, 0.4187], ["Ti", 0.3612, 0.2252, 0.642], ["O", 0.7459, 0.3047, 0.3375], ["O", 0.8911, 0.3945, 0.7964], ["Ti", 0.9534, 0.7576, 0.4378], ["O", 0.5835, 0.0184, 0.5268], ["Ti", 0.8016, 0.1973, 0.374], ["O", 0.0202, 0.4693, 0.5321], ["Ti", 0.0658, 0.601, 0.6765], ["O", 0.9712, 0.6385, 0.727], ["O", 0.4917, 0.9518, 0.6334], ["O", 0.8577, 0.7178, 0.7973], ["O", 0.5524, 0.49, 0.3417], ["O", 0.8552, 0.8625, 0.318], ["Ti", 0.7953, 0.6293, 0.7212], ["O", 0.1723, 0.5577, 0.4365], ["O", 0.344, 0.989, 0.3082], ["O", 0.7495, 0.9452, 0.6535], ["Ti", 0.186, 0.481, 0.3626], ["O", 0.8459, 0.6797, 0.5005], ["O", 0.0451, 0.2585, 0.7935], ["Ti", 0.3533, 0.65, 0.7077], ["O", 0.4408, 0.6403, 0.6418], ["O", 0.3326, 0.4826, 0.7447], ["O", 0.1188, 0.3578, 0.288], ["O", 0.7633, 0.207, 0.5922], ["O", 0.032, 0.6939, 0.8577], ["Ti", 0.6833, 0.2273, 0.5107], ["O", 0.9787, 0.2397, 0.6717], ["O", 0.9703, 0.8817, 0.6578], ["O", 0.4963, 0.7932, 0.7445], ["O", 0.3054, 0.426, 0.3829], ["O", 0.4336, 0.2459, 0.8993], ["O", 0.839, 0.1254, 0.8789], ["O", 0.5256, 0.1606, 0.4652], ["O", 0.0492, 0.1905, 0.4478], ["Ti", 0.663, 0.0133, 0.6011], ["O", 0.4717, 0.4138, 0.6728], ["Ti", 0.7156, 0.6727, 0.334], ["O", 0.6008, 0.0361, 0.3759], ["O", 0.9275, 0.4483, 0.6364], ["O", 0.2733, 0.2348, 0.5806], ["O", 0.7897, 0.0051, 0.4191], ["Ti", 0.4848, 0.4551, 0.7559], ["Ti", 0.6886, 0.891, 0.7395], ["O", 0.951, 0.0068, 0.7491], ["Ti", 0.1327, 0.6613, 0.537], ["O", 0.0857, 0.7772, 0.3693], ["O", 0.6938, 0.4745, 0.7622], ["O", 0.3077, 0.2225, 0.4581], ["Ti", 0.8946, 0.0427, 0.8248], ["O", 0.8235, 0.2551, 0.4601], ["O", 0.4824, 0.2525, 0.3626], ["Ti", 0.3048, 0.8959, 0.628], ["O", 0.6924, 0.2678, 0.6956], ["Ti", 0.7115, 0.3574, 0.6255], ["O", 0.203, 0.2075, 0.6992], ["Ti", 0.6438, 0.3933, 0.3093], ["Ti", 0.4186, 0.9702, 0.4885], ["Ti", 0.5973, 0.8532, 0.4134], ["O", 0.6596, 0.6859, 0.7098], ["Ti", 0.8756, 0.5464, 0.823], ["Ti", 0.5854, 0.5888, 0.6344], ["Ti", 0.229, 0.7414, 0.4061], ["O", 0.106, 0.7189, 0.6066], ["O", 0.989, 0.2254, 0.5393], ["O", 0.1814, 0.4357, 0.6169], ["Ti", 0.0384, 0.3629, 0.4697], ["O", 0.0703, 0.8275, 0.2484], ["O", 0.8936, 0.1389, 0.3245], ["O", 0.2517, 0.664, 0.3408], ["O", 0.6048, 0.2043, 0.8194], ["O", 0.5926, 0.7523, 0.3563], ["O", 0.3009, 0.9226, 0.5484], ["O", 0.001, 0.356, 0.3877], ["O", 0.5183, 0.2359, 0.6142], ["O", 0.5603, 0.4746, 0.4572], ["O", 0.9952, 0.9782, 0.8645], ["O", 0.4223, 0.2888, 0.7817], ["O", 0.1472, 0.9318, 0.77], ["O", 0.1386, 0.5073, 0.7189], ["Ti", 0.1538, 0.9162, 0.3138], ["Ti", 0.4321, 0.3698, 0.4061], ["Ti", 0.3255, 0.5294, 0.5673], ["O", 0.2358, 0.4079, 0.5053], ["O", 0.7721, 0.9709, 0.548], ["Ti", 0.0264, 0.8469, 0.828], ["O", 0.7188, 0.3876, 0.5443], ["O", 0.3059, 0.6762, 0.5466], ["O", 0.2645, 0.7518, 0.6841], ["O", 0.6311, 0.7541, 0.4721], ["Ti", 0.9853, 0.3251, 0.6035], ["Ti", 0.6579, 0.6244, 0.5052], ["H", 0.0266, 0.2684, 0.2973], ["H", 0.5769, 0.3622, 0.212], ["H", 0.9731, 0.7518, 0.2498], ["H", 0.1822, 0.3269, 0.2747], ["H", 0.6224, 0.6099, 0.8416], ["H", 0.0128, 0.3212, 0.8086], ["H", 0.7572, 0.1361, 0.8793], ["H", 0.3713, 0.2769, 0.9139]]}, "structure_after_r2scan": {"lattice_angstrom": [[10.97, 0.0, 0.0], [-5.485, 9.5, 0.0], [0.0, 0.0, 23.426]], "sites_fractional": [["W", 0.1304, 0.6136, 0.0691], ["S", 0.7972, 0.2799, 0.002], ["S", 0.7977, 0.2805, 0.1362], ["W", 0.2973, 0.9463, 0.069], ["S", 0.9641, 0.6134, 0.0019], ["S", 0.9636, 0.6133, 0.136], ["W", 0.1301, 0.1133, 0.069], ["S", 0.7974, 0.7805, 0.0019], ["S", 0.7981, 0.7806, 0.1363], ["W", 0.2976, 0.4478, 0.0693], ["S", 0.9639, 0.1134, 0.0021], ["S", 0.9641, 0.1136, 0.1363], ["W", 0.4639, 0.7805, 0.0693], ["S", 0.1306, 0.4469, 0.0021], ["S", 0.1303, 0.4468, 0.1362], ["W", 0.4637, 0.279, 0.069], ["S", 0.1309, 0.9469, 0.0017], ["S", 0.1309, 0.9475, 0.1355], ["W", 0.6308, 0.6149, 0.0692], ["S", 0.2971, 0.2808, 0.003], ["S", 0.2971, 0.28, 0.136], ["W", 0.7977, 0.947, 0.0692], ["S", 0.4641, 0.6143, 0.0022], ["S", 0.4641, 0.6141, 0.1365], ["W", 0.6308, 0.1132, 0.0695], ["S", 0.2973, 0.7798, 0.002], ["S", 0.2968, 0.7801, 0.1363], ["W", 0.798, 0.4469, 0.0688], ["S", 0.4648, 0.1124, 0.0025], ["S", 0.4632, 0.1117, 0.1361], ["W", 0.964, 0.7801, 0.069], ["S", 0.6302, 0.4472, 0.0028], ["S", 0.6313, 0.4478, 0.1349], ["W", 0.9639, 0.2799, 0.0691], ["S", 0.6308, 0.9468, 0.0022], ["S", 0.631, 0.9468, 0.1364], ["O", 0.8129, 0.662, 0.3911], ["O", 0.4254, 0.831, 0.4454], ["O", 0.7444, 0.5469, 0.6515], ["O", 0.9711, 0.9392, 0.4293], ["O", 0.5633, 0.2947, 0.2499], ["Ti", 0.7539, 0.2535, 0.7679], ["Ti", 0.5637, 0.338, 0.8465], ["O", 0.5132, 0.5402, 0.5631], ["Ti", 0.4597, 0.0774, 0.3585], ["Ti", 0.1059, 0.0231, 0.712], ["Ti", 0.8818, 0.9202, 0.5987], ["O", 0.7643, 0.5776, 0.2819], ["Ti", 0.1984, 0.2244, 0.5133], ["O", 0.7412, 0.4734, 0.8785], ["Ti", 0.9457, 0.019, 0.3537], ["O", 0.0315, 0.0195, 0.5368], ["O", 0.1166, 0.0526, 0.327], ["Ti", 0.1402, 0.342, 0.7196], ["O", 0.1203, 0.7542, 0.4726], ["O", 0.2871, 0.0419, 0.6622], ["O", 0.5325, 0.5159, 0.8368], ["O", 0.7472, 0.7395, 0.586], ["O", 0.7688, 0.0949, 0.7589], ["O", 0.7452, 0.8867, 0.8124], ["Ti", 0.9157, 0.0488, 0.4851], ["O", 0.3339, 0.9763, 0.4139], ["Ti", 0.3768, 0.2407, 0.6438], ["O", 0.754, 0.3165, 0.3416], ["O", 0.9015, 0.4139, 0.8004], ["Ti", 0.9645, 0.7711, 0.4365], ["O", 0.5985, 0.0351, 0.5242], ["Ti", 0.8103, 0.2073, 0.3764], ["O", 0.0313, 0.4818, 0.5328], ["Ti", 0.0801, 0.6197, 0.677], ["O", 0.9811, 0.657, 0.7258], ["O", 0.5062, 0.9652, 0.6314], ["O", 0.8642, 0.728, 0.8001], ["O", 0.5576, 0.4936, 0.343], ["O", 0.8427, 0.8677, 0.3131], ["Ti", 0.8021, 0.6384, 0.7246], ["O", 0.1826, 0.5697, 0.4377], ["O", 0.3424, 0.9845, 0.2997], ["O", 0.7674, 0.9634, 0.6504], ["Ti", 0.1959, 0.4934, 0.3629], ["O", 0.8582, 0.6941, 0.4993], ["O", 0.0604, 0.2718, 0.793], ["Ti", 0.3682, 0.6664, 0.7094], ["O", 0.4538, 0.6529, 0.6435], ["O", 0.3431, 0.4965, 0.745], ["O", 0.1083, 0.3877, 0.2877], ["O", 0.7755, 0.2216, 0.5934], ["O", 0.0388, 0.7103, 0.861], ["Ti", 0.6982, 0.2469, 0.513], ["O", 0.9881, 0.2534, 0.6727], ["O", 0.9957, 0.9113, 0.6529], ["O", 0.5151, 0.8085, 0.7437], ["O", 0.31, 0.4311, 0.3833], ["O", 0.4275, 0.2452, 0.8981], ["O", 0.853, 0.145, 0.877], ["O", 0.5363, 0.1898, 0.4734], ["O", 0.0593, 0.2049, 0.4485], ["Ti", 0.677, 0.0271, 0.5988], ["O", 0.484, 0.4294, 0.6748], ["Ti", 0.7156, 0.6779, 0.3339], ["O", 0.6074, 0.0457, 0.3761], ["O", 0.9431, 0.466, 0.637], ["O", 0.2889, 0.2508, 0.582], ["O", 0.7981, 0.0172, 0.4174], ["Ti", 0.4873, 0.4546, 0.758], ["Ti", 0.7097, 0.9074, 0.7401], ["O", 0.9555, 0.0129, 0.7475], ["Ti", 0.1439, 0.6726, 0.5369], ["O", 0.0967, 0.7874, 0.37], ["O", 0.6944, 0.4844, 0.7657], ["O", 0.3102, 0.2287, 0.4589], ["Ti", 0.909, 0.0618, 0.8244], ["O", 0.8344, 0.2666, 0.4611], ["O", 0.4858, 0.2541, 0.3642], ["Ti", 0.3195, 0.9121, 0.6274], ["O", 0.7118, 0.2885, 0.6991], ["Ti", 0.7276, 0.3732, 0.6279], ["O", 0.2153, 0.2226, 0.7], ["Ti", 0.6516, 0.4001, 0.3109], ["Ti", 0.4342, 0.9985, 0.4873], ["Ti", 0.6034, 0.8629, 0.4159], ["O", 0.6852, 0.7131, 0.7078], ["Ti", 0.8804, 0.5603, 0.8291], ["Ti", 0.6013, 0.6064, 0.6356], ["Ti", 0.243, 0.7553, 0.4075], ["O", 0.1225, 0.7361, 0.606], ["O", 0.0023, 0.2384, 0.5412], ["O", 0.1943, 0.4459, 0.6196], ["Ti", 0.0508, 0.3759, 0.4702], ["O", 0.0518, 0.8032, 0.2498], ["O", 0.9017, 0.1524, 0.3242], ["O", 0.2678, 0.6792, 0.3428], ["O", 0.618, 0.2159, 0.8209], ["O", 0.5907, 0.7544, 0.3607], ["O", 0.3192, 0.9455, 0.5483], ["O", 0.0114, 0.3683, 0.389], ["O", 0.5345, 0.2526, 0.6164], ["O", 0.566, 0.4843, 0.4574], ["O", 0.0127, 0.9993, 0.8627], ["O", 0.4257, 0.2881, 0.7827], ["O", 0.1554, 0.9408, 0.7686], ["O", 0.1484, 0.5229, 0.7197], ["Ti", 0.1519, 0.9101, 0.3088], ["Ti", 0.4359, 0.3727, 0.4073], ["Ti", 0.337, 0.5401, 0.5687], ["O", 0.2455, 0.4192, 0.5072], ["O", 0.7862, 0.9843, 0.5452], ["Ti", 0.0361, 0.8617, 0.8278], ["O", 0.7376, 0.4086, 0.5471], ["O", 0.3167, 0.6871, 0.5485], ["O", 0.2792, 0.7676, 0.6841], ["O", 0.6416, 0.7655, 0.4742], ["Ti", 0.9983, 0.3392, 0.6045], ["Ti", 0.668, 0.6338, 0.5055], ["H", 0.0247, 0.291, 0.2947], ["H", 0.5781, 0.3433, 0.2136], ["H", 0.9558, 0.7243, 0.2541], ["H", 0.1432, 0.3965, 0.2491], ["H", 0.6101, 0.6078, 0.8466], ["H", 0.0389, 0.3378, 0.8126], ["H", 0.7759, 0.1613, 0.884], ["H", 0.3423, 0.2514, 0.8977]]}, "definitions": "The barrier for holes is the channel's valence edge less the insulator's, and that for electrons is the insulator's conduction edge less the channel's. By our own rule, the glass's valence edge passes over one filled level for every 20 anions, which in oxides usually puts it 0.2 to 0.7 eV under the highest, and with nitrogen can put it further. Its conduction edge passes over up to as many empty levels that are spread over fewer than ten atoms.", "run_times": ["r²SCAN and HSE06 on the channel in our DFT code, 2 runs (3 to 12 atoms): 22 to 28 s each on 16 vCPUs (AMD EPYC, Intel Xeon).", "melt, quench and vibrations of the glass with PET-MAD, 6 runs (105 atoms): 1,273 to 3,228 s each on 4 vCPUs (AMD EPYC, Intel Xeon).", "r²SCAN relaxation of the glass in our DFT code, 6 runs (105 atoms): 143 to 1,404 s each on 16 vCPUs (AMD EPYC, Intel Xeon).", "levels of the glass in our DFT code, once with HSE06 and twice with dielectric-dependent PBE0, 6 runs (105 atoms): 282 to 732 s each on 16 vCPUs (AMD EPYC).", "melt and quench of the film with PET-MAD, 16 runs (126 atoms): 887 to 2,590 s each on 4 vCPUs (AMD EPYC, Intel Xeon).", "relaxation of the sheet on the film with PET-MAD and D3, 16 runs (162 atoms): 383 to 640 s each on 4 vCPUs (AMD EPYC).", "r²SCAN+rVV10 relaxation of the stack in our DFT code, 16 runs (162 atoms): 61 to 363 s each on 16 vCPUs (AMD EPYC, Intel Xeon)."]}